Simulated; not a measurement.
{"formula": "Sr4CaO5", "space_group": "I4/m", "property": "point defect", "of": {"defect": "Ca on Sr's site"}, "method": {"name": "DD-RSH-CAM supercell at one k-point, with the atoms held where r²SCAN left them after a search in PBEsol, and corrected for its size", "program": "VASP 6.6.1, with our DFT code for the band gap and the permittivities, and pydefect 0.10.1 for the correction", "known_error": "This sort of defect wasn't checked systematically, but donors' levels deeper than 0.1 eV were 0.4 eV from measured ones on average, and anion vacancies' 0.2 eV."}, "notes": ["Charges from +2 to −2 were calculated, in a supercell of 50 atoms whose images lie 9.5 Å apart. There, at one mean-value k-point, away from Γ, VASP relaxed 17 defect structures with PBEsol, and then, with r²SCAN, the best at each charge that the defect held. A relaxation stops, often at its first step in the second functional, once it is predicted to gain under 4 meV more in the first or 8 meV in the second, and that gain is counted. One that runs out of steps may have up to 50 meV left. The size correction (after Kumagai and Oba) uses a static permittivity of 18 to 23 by axis.", "An electron that might trap itself beside it wasn't sought. This Ca has no valence electron left to give once the defect's charge is 0, so at +2 the further holes are on the host's atoms. Only the nearest neighbours are listed, so longer bonds may be left out.", "In our tests on nine oxides of Zn, Cd or main-group metals, DD-RSH-CAM's gap was always wider than the measured one, by 0.7 eV on average. So this gap may be too wide, and levels may lie nearer one edge or both than is given.", "The remaining notes are on the crystal's structure and ground state.", "The gap in r²SCAN is typically 20 to 30% too narrow, by our tests."], "caution": "Some of these results are doubtful; see the notes after them.", "values": {"host_band_gap_eV": 6.52, "stable_charges": null, "transition_levels": [{"charges": "+2/+1", "above_valence_band_eV": null, "below_conduction_band_eV": null}, {"charges": "+1/0", "above_valence_band_eV": null, "below_conduction_band_eV": null}]}, "structure": {"cell": {"a": 8.044, "c": 5.101}, "sites": [["Sr", "8h", 0.2021, 0.3995, 0], ["Ca", "2a", 0, 0, 0], ["O", "2b", 0, 0, 0.5], ["O", "8h", 0.0952, 0.7102, 0]], "relaxed_in": "r²SCAN", "starting_structure": "a calculated one from the Alexandria database"}, "ground_state": {"method": "r²SCAN", "program": "our DFT code", "energy_above_hull_meV_per_atom": 20, "magnetic_order": "none"}, "notes_on_the_results": {"notes": ["VASP then ran DD-RSH-CAM on three of the defect's structures and on the perfect cell, with the atoms held. Those are the states that were stable in r²SCAN or might become so, and the hybrid hasn't tested any other charge. The valence-band top is the perfect cell's highest level, moved by r²SCAN's step from its k-point to the true top, and the gap of 6.5 eV is DD-RSH-CAM's by our DFT code. DD-RSH-CAM's share of exact exchange falls from 100% at short range to 28% at long range, which is the inverse of the crystal's electronic permittivity, and is half way between at 0.3 Å.", "The study in r²SCAN has these doubts. A hole traps itself beside it by 0.47 eV, and in the perfect crystal by 0.42 eV, so the defect hardly binds it, and the energy and levels at a charge of +1 aren't counted. The hybrid ran only on its structures, so a level beside a charge of +1 isn't settled here either.", "As the Fermi level rises through the gap, the defect's charge seems to go from +2 to +1, then 0. (+2/+1) isn't settled, and came out 1.15 eV above the valence-band top and 5.36 eV below the conduction-band bottom. (+1/0) isn't settled, and came out 1.36 eV above the valence-band top and 5.16 eV below the conduction-band bottom. No negative state was found to be stable in the gap.", "Counting from the valence-band top, the study from r²SCAN's energies, in HSE06's gap of 4.9 eV, has (+1/0) at 0.47 eV. That puts (+1/0) 4.42 eV below HSE06's conduction-band bottom. That study's energy at a charge of +1 isn't plain r²SCAN's, whose self-interaction tends to spread a carrier. The trapped hole's energy is taken from its orbital, as calculated in the same structure without that carrier. Not all of that study's levels are settled.", "At a charge of 0, it has 6 O at 2.45 to 2.61 Å, where Sr had 6 O at 2.53 to 2.64 Å. At a charge of +1, with one unpaired electron and 88% of the atoms' spin on one O, it has 6 O at 2.34 to 2.58 Å, where Sr had 6 O at 2.53 to 2.64 Å. At a charge of +2, it has 6 O at 2.26 to 2.74 Å, where Sr had 6 O at 2.53 to 2.64 Å, and lies 0.4 Å off the site, and 2 O atoms have moved 0.9 to 1.1 Å off their sites, and two O have formed a bond of 1.54 Å.", "At a charge of +2, DD-RSH-CAM leaves a force of 1.1 eV/Å, net of any in the perfect cell, on an atom, so that state might gain up to some tenths of an eV by relaxing. With self-interaction taken out, the study in r²SCAN traps a hole 0.47 eV from the valence-band top, at a charge of +1. Methods can differ by half an eV or more on such a carrier, even on one structure."]}, "run_times": {"this_property": ["Our DFT code, r²SCAN DFPT permittivity and Born charges with their ground state (10 atoms, 48 k-points, further k-points of its own for the field's response): 18 s on 4 vCPUs (AMD EPYC).", "Our DFT code, RPA@r²SCAN dielectric matrix at one q-point with its ground state (10 atoms, 3 k-points, 688 empty bands, 150 eV screening cutoff): 10 s on 16 vCPUs (AMD EPYC).", "Our DFT code, DD-RSH-CAM single point (10 atoms, 45 k-points): 19 s on 16 vCPUs (AMD EPYC).", "Our DFT code, DD-RSH-CAM's screened stand-in single point with band energies (10 atoms, 45 k-points, bands at 2 k-points): 32 s on 16 vCPUs (AMD EPYC).", "Our DFT code, r²SCAN single point (10 atoms, 48 k-points): 6 s on 4 vCPUs (AMD EPYC).", "Our DFT code, HSE06 single point with band energies (10 atoms, 45 k-points, bands at 2 k-points): 27 s on 16 vCPUs (AMD EPYC).", "Our DFT code, r²SCAN single point with band energies (10 atoms, 6×6×6 k-mesh, bands at 4 k-points): 10 s on 4 vCPUs (AMD EPYC).", "Our DFT code, r²SCAN DFPT Γ-point phonons, permittivity and Born charges with their ground state (10 atoms, 48 k-points, further k-points of its own for the field's response): 15 s on 16 vCPUs (AMD EPYC).", "pydefect, finite-size charge corrections, 21 runs: 2 to 6 s each on 4 vCPUs (AMD EPYC), summing to 63 s.", "Its runs, timed or not, include those on the perfect crystal, and the semilocal search for the defect's structures."]}}